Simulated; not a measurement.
{"formula": "Eu3(SeO3)2Cl2", "space_group": "C2", "property": "magnetic ordering temperature, exchange couplings and magnons", "method": {"name": "r²SCAN+U (U = 5.4 eV on Eu) linear response, with a classical Monte Carlo", "program": "The DFT code and UppASD 6.0.2", "known_error": "It gave 0.5 to 2.9 times the measured one, and came within a quarter for none."}, "notes": ["These values belong to the calculated collinear order, which may well not be the real one, and another order would have others.", "The spins are turned slightly, with all the electrons free to relax, and the energy is mapped on E = −Σ J e·e over pairs of unit vectors, so a positive J favours parallel spins.", "The model leaves out anisotropy, which can hold a collinear order against a small gain.", "The Curie–Weiss temperature is much rougher than an ordering temperature, and can have the wrong sign where couplings compete.", "A coupling's neighbours are the number of such pairs that an atom of its first site has, on average.", "With the same couplings, quantum spins S would have mean-field and Curie–Weiss temperatures (S + 1)/S times as large as these classical ones.", "The model leaves out the spins' dipolar energy, which matters where they order at a few kelvin.", "With a U the couplings and magnons may still be too strong. Classical spins order too low, which can hide that in the temperature.", "An element's sites are numbered as they come in the structure.", "The remaining notes are on the crystal's structure and ground state.", "r²SCAN can make the volume of a compound of divalent Eu 5% too small.", "r²SCAN puts europium's filled 4f states too high, so the real gap may be much wider than r²SCAN's.", "r²SCAN can choose the wrong magnetic order, or give one to a crystal that really has none."], "caution": "Some of these results are doubtful; see the notes after them.", "structure": {"cell": {"a": 13.138, "b": 5.539, "c": 6.598, "beta": 96.22}, "sites": [["Eu", "2a", 0, 0, 0], ["Eu", "4c", 0.213, 0.5462, 0.2158], ["Se", "4c", 0.0953, 0.545, 0.7314], ["Cl", "4c", 0.1597, 0.0578, 0.3751], ["O", "4c", 0.0268, 0.5983, 0.227], ["O", "4c", 0.1312, 0.3008, 0.8838], ["O", "4c", 0.1533, 0.7692, 0.8871]], "relaxed_in": "r²SCAN", "starting_structure": "a guess, made by putting other elements into another crystal's structure, and relaxing or resizing it with learned potentials"}, "values": {"curie_temperature_K": null, "mean_field_temperature_K": null, "curie_weiss_temperature_K": 2.0, "model_keeps_the_order": false, "magnon_bandwidth_meV": null, "mean_spins_with_what_they_induce_μB": {"Eu1": 7.0, "Eu2": 7.0}, "chief_couplings": [{"pair": "Eu1–Eu2", "distance_Å": 3.91, "neighbours": 2, "J_meV": 0.18}, {"pair": "Eu1–Eu2", "distance_Å": 4.18, "neighbours": 2, "J_meV": -0.02}, {"pair": "Eu1–Eu2", "distance_Å": 4.26, "neighbours": 2, "J_meV": 0.1}, {"pair": "Eu1–Eu2", "distance_Å": 6.07, "neighbours": 2, "J_meV": -0.05}, {"pair": "Eu2–Eu2", "distance_Å": 4.16, "neighbours": 2, "J_meV": -0.01}, {"pair": "Eu2–Eu2", "distance_Å": 5.54, "neighbours": 2, "J_meV": 0.07}, {"pair": "Eu1–Eu1", "distance_Å": 5.54, "neighbours": 2, "J_meV": 0.06}]}, "ground_state": {"method": "r²SCAN", "program": "dft", "energy_above_hull_meV_per_atom": 54, "magnetic_order": "ferromagnetic", "kind_of_order_is_decided_in_this_method": false}, "notes_on_the_results": {"notes": ["Europium's couplings are weak, so they can be sensitive to the PAW data, to the U, and to the orbitals on which that acts, which here are orthogonalised pseudo-atomic ones.", "In this calculation it is an insulator.", "All of one atom's couplings add up to: Eu1 +0.60, Eu2 +0.46 meV. The model fades them out between 7 and 14 Å, and each sum is of the faded ones, though the chief couplings are given whole.", "Cooled in UppASD, the model ends in another collinear order, 0.06 meV per spin below this order. That gain is 19.7% of the cooled state's energy. In that state the Eu1–Eu2 pairs at 6.07 Å that are parallel in this order have a mean cosine of −1.00, and the Eu2–Eu2 pairs at 7.13 Å that are parallel in this order have a mean cosine of −1.00.", "In a classical Monte Carlo (UppASD) the cooled state orders at 1.5 K, against 2.5 K in mean field. Since that state isn't the collinear order that was calculated, neither of its temperatures is given as a value. Couplings from small turns may not hold so far from the calculated order, so they suggest only that turning some spins would lower it.", "The response is on a k-mesh of 100 points, with a smearing of 0.05 eV.", "The remaining notes are on the crystal's structure and ground state.", "Going by its formulas, the lowest mixture of competing phases holds more trivalent Eu than the crystal does. r²SCAN binds that ion too weakly, and so puts the crystal too low against that mixture.", "The magnetic order is undecided, since the lowest states are too close to rank with confidence.", "The gap depends on the order: in r²SCAN and on the same k-points, another state, with opposed spins and no net moment, has a gap that is 0.07 eV wider."]}, "run_times": {"this_property": ["r²SCAN+U single point (13 atoms, 60 k-points, spin-polarised, light settings): 51 s on 4 vCPUs (Intel Xeon).", "r²SCAN+U single point with exchange couplings (13 atoms, 100 k-points, spin-polarised): 4.8 min on 16 vCPUs (Intel Xeon).", "UppASD, classical Heisenberg Monte Carlo temperature scan with the model's ground state (3 spins and 213 couplings per cell, supercells of some thousands of spins): 1.8 min on 2 vCPUs (AMD EPYC).", "Together these used 83 vCPU-minutes."]}}